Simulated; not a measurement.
{"material": "anatase TiO₂ with 2 Al for Ti and 1 Mo for Ti in 16 formula units, in the lowest arrangement found, stress-free", "wanted": "its permittivity, soft modes and gap, as a capacitor's dielectric", "series": ["anatase TiO₂ with 2 Al for Ti in 16 formula units, made neutral, in the lowest arrangement found, stress-free: what makes it neutral changes", "anatase TiO₂ with n times 2 Al for Ti and 1 Mo for Ti, in the lowest arrangement found, stress-free: the share changes", "anatase TiO₂ with 2 M for Ti and 1 Mo for Ti in 16 formula units, in the lowest arrangement found, stress-free: M changes", "anatase TiO₂ with 2 Al for Ti and 1 M for Ti in 16 formula units, in the lowest arrangement found, stress-free: M changes"], "method": "Plane-wave PAW DFT in VASP 6.6.1 (a patched build, r10), at 0 K and without spin, in a neutral periodic cell, Ti₁₃Al₂MoO₃₂. It has a cutoff of 600 eV, mostly the GW potentials, a correction for Pulay stress, and 4 k-points, moved a quarter of a step off Γ. The learned potential PET-MAD relaxed all 23 distinct arrangements of the added and missing atoms. It then searched for distortions from 197 shaken starts, and PBEsol relaxed its lowest 5 minima and went on from the lowest. The arrangements had two searches, of which the second and longer favoured symmetric ones, and replaced the first only if PBEsol put it 3 meV per formula unit lower. As the cell repeats, its added Al and Mo atoms form endless sheets of sites under 4 Å apart. Each functional relaxed the atoms and the lattice itself, and went on downhill wherever a vibration at Γ was unstable, alone or with a strain, whose stiffness was taken from the learned potential. So only distortions with this cell's period were tried. Force constants are by central differences: along all 141 directions in PBEsol, and along the soft and polar ones (20 in r²SCAN+rVV10 and 20 in the LDA) in the others, with PBEsol's between the rest. Optical permittivities and Born charges are by perturbation theory, which VASP doesn't have for meta-GGAs. So each permittivity that is labelled r²SCAN+rVV10 has that functional's structure and forces, but PBEsol's optical part and Born charges on that structure. For fields of 1 MV/cm, the atoms are relaxed at fixed strain under the field's forces on their zero-field Born charges, with the symmetry that the field leaves. Gaps are on a finer mesh through Γ. A hybrid's is for the r²SCAN+rVV10 structure, as PBEsol's gap there plus the hybrid's change from it on a coarse mesh. The dielectric-dependent hybrid is PBE0 with its share of exact exchange set to 1 over PBEsol's mean optical permittivity there.", "definitions": "Permittivities are relative and at fixed strain, for one domain with classical ions at 0 K, and have no part from moving walls, hopping defects or carriers. a, b and c are the conventional axes of the ideal anatase structure, as this cell deforms them. Where it shears them, values along a, b and c are along the three perpendicular directions that lie nearest to them. A mean is a third of the trace. A numerical range is for every force constant being 0.1 eV/Å² stiffer or softer, and a permittivity is given as over a value where a direction that carries a dipole is too flat to resolve. The permittivity between two fields is the change in electric displacement over the change in field, each applied to the relaxed cell. An axis's soft mode is the lowest transverse vibration that gives at least a tenth of the ions' permittivity along it, or else the one that gives most. Where several give about a tenth, a slight change in the forces can change which that is. A negative frequency is an imaginary one. A polar distortion is one that allows a polarisation which the ions on their ideal sites wouldn't, and may be only a dopant's off-centring. Shifts are from the nearest ideal sites, less the anions' mean shift. Their polarisation has no part from the electrons, and includes that of the atoms that move around a dopant or vacancy, which isn't ferroelectricity. Space groups hold within 0.012 Å, and coordinations are Hoppe's effective ones. A cell's framework is the bonds of the cations on Ti's sites, up to 1.3 times each one's mean length. The cell counts as its phase while it keeps most of the ideal framework's bonds, gains few others, and keeps roughly its shape, so it may be tilted, distorted, or rebuilt around a dopant.", "known_errors": ["Against measurements, where the first method is judged by marks that were set beforehand. In these checks alone, a cell with any polar distortion counts as having a 1/ε of 0, since none of the measured crystals is ferroelectric.", "1/ε of rutile, anatase, SnO₂ and GeO₂ at room temperature, in r²SCAN+rVV10, PBEsol and the LDA: 7 values are off by a mean 27%, 31% and 21%, or with signs −23%, −31% and −19% (mark 20%). That misses.", "1/ε of rutile, titanates and BaZrO₃ under 50 K, in r²SCAN+rVV10, PBEsol and the LDA: 6 values are off by a mean 32%, 49% and 31%, or with signs −27%, −49% and −2.7% (mark 20%). That misses.", "1/ε between undoped oxides or their axes, in r²SCAN+rVV10, PBEsol and the LDA: 20 changes are off by 23%, 24% and 26% of their mean size (mark 50%); the sign is right in 20, 20 and 20 of 20 (mark 80%). That passes. Scored again afterwards, with each polar cell's own permittivity: 20 changes are off by 24%, 26% and 26% of their mean size; the sign is right in 20, 19 and 20 of 20.", "1/ε with doping or alloying, in rutile, perovskites and MgO, where Al in rutile has only a sign, in r²SCAN+rVV10, PBEsol and the LDA: 7 changes are off by 132%, 122% and 136% of their mean size (mark 50%); the sign is right in 8, 5 and 7 of 10 (mark 80%). That misses. Scored again afterwards, with each polar cell's own permittivity: 7 changes are off by 62%, 72% and 63% of their mean size; the sign is right in 8, 6 and 7 of 10.", "SrTiO₃'s permittivity between ±1 MV/cm at room temperature, from a fit that is probably extrapolated, and which of two directions in rutile a field lowers more, in r²SCAN+rVV10, PBEsol and the LDA: 1 value is off by 39%, 54% and 17%, or with signs 39%, 54% and 17% (mark 30%); the sign is right in 1, 1 and 1 of 1 (mark 100%). That misses.", "Undoped oxides' soft modes at room temperature, in r²SCAN+rVV10, PBEsol and the LDA: 11 values are off by a mean 17%, 27% and 15%, or with signs −14%, −27% and −9% (mark 15%). That misses.", "Undoped oxides' lattice constants at room temperature, in r²SCAN+rVV10, PBEsol and the LDA: 12 values are off by a mean 0.2%, 0.3% and 1.2%, or with signs −0.2%, −0.3% and −1.2% (mark 0.5%). That passes.", "Undoped oxides' optical permittivity, which for the first method is PBEsol's on its structure, in r²SCAN+rVV10, PBEsol and the LDA: 7 values are off by a mean 15%, 16% and 15%, or with signs 15%, 16% and 15% (mark 10%). That misses.", "Undoped oxides' gaps, mostly optical ones, in HSE06, the dielectric-dependent hybrid, r²SCAN+rVV10, PBEsol and the LDA: 18 values are off by a mean 8%, 6%, 29%, 42% and 40%, or with signs −2.6%, 3.0%, −29%, −42% and −40% (mark 10%); 11 changes are off by 38%, 20%, 38%, 48% and 43% of their mean size (mark 50%); the sign is right in 10, 11, 10, 9 and 10 of 11 (mark 80%). That passes.", "A ferroelectric cell's permittivity is that of one frozen domain. So a dopant or strain that makes it more polar can lower it here, and yet raise it at room temperature, by bringing the Curie point nearer. No such permittivity has a check against measurements.", "A finer k-mesh moved a soft mode's force constant by up to 0.1 eV/Å² in rutile, anatase and SrTiO₃, which is about 3% of a permittivity of 100, and 30% of one of 1,000. Equivalent axes can differ by as much. Four cases were repeated whole on finer meshes, which moved their gaps by under 1%.", "In the first 63 repeats in Quantum ESPRESSO, with other potentials, PBEsol's 1/ε differed by a median 3%. Soft crystals differed more: KTaO₃'s permittivity was about 330 here and 2,500 there, and BaO's 109 and 75.", "A doped cell is one arrangement, and not an average over them. So the arrangement, and the cell's shape, can decide the sign of a change, and of a trend with the share.", "The learned potential slightly favours polar forms. Of the first 135 cells that were searched again from another seed, two ended lower, by 1 and 4 meV per formula unit. "], "static_permittivity_along_a_b_c": {"r²SCAN+rVV10": [44.0, 44.0, 25.5], "PBEsol": [47.3, 47.3, 26.8], "LDA": [40.8, 40.8, 25.2]}, "mean_static_permittivity": {"r²SCAN+rVV10": 37.8, "PBEsol": 40.4, "LDA": 35.6}, "optical_permittivity_along_a_b_c": {"PBEsol on the r²SCAN+rVV10 structure": [6.42, 6.42, 5.99], "PBEsol": [6.4, 6.4, 5.98], "LDA": [6.44, 6.44, 5.99]}, "along b (the most polarisable axis in PBEsol)": {"static_permittivity's_numerical_range": {"r²SCAN+rVV10": [43.5, 44.5], "PBEsol": [46.6, 47.9], "LDA": [40.3, 41.3]}, "permittivity_between_fields_of_±1_MV_per_cm": {"r²SCAN+rVV10": 43.7, "PBEsol": 47.1, "LDA": 40.6}, "polarisation_gained_in_each_field_uC_per_cm2": {"r²SCAN+rVV10": [3.78, 3.78], "PBEsol": [4.08, 4.08], "LDA": [3.51, 3.51]}, "energy_stored_in_each_field_J_per_cm3": {"r²SCAN+rVV10": [1.87, 1.87], "PBEsol": [2.04, 2.04], "LDA": [1.75, 1.75]}}, "soft_mode_along_a_b_c_per_cm": {"r²SCAN+rVV10": [214, 214, 260], "PBEsol": [203, 203, 252], "LDA": [210, 210, 259]}, "its_share_of_the_ions'_permittivity": {"r²SCAN+rVV10": [0.21, 0.21, 0.13], "PBEsol": [0.21, 0.21, 0.13], "LDA": [0.12, 0.12, 0.1]}, "the_cell's_lowest_and_highest_optical_vibration_per_cm": {"PBEsol": [72, 823]}, "gap_eV": {"r²SCAN+rVV10": 2.48, "PBEsol": 2.1, "LDA": 2.05, "HSE06": 3.61, "dielectric-dependent hybrid": 3.52}, "dielectric-dependent_hybrid's_share_of_exact_exchange": 0.159, "space_group": {"r²SCAN+rVV10": "P-4m2", "PBEsol": "P-4m2", "LDA": "P-4m2"}, "a_b_c_A": {"r²SCAN+rVV10": [3.759, 3.759, 9.499], "PBEsol": [3.757, 3.757, 9.534], "LDA": [3.729, 3.729, 9.445]}, "angles_deg": {"r²SCAN+rVV10": [90.0, 90.0, 90.0], "PBEsol": [90.0, 90.0, 90.0], "LDA": [90.0, 90.0, 90.0]}, "volume_per_formula_unit_A3": {"r²SCAN+rVV10": 33.56, "PBEsol": 33.64, "LDA": 32.83}, "mean_polar_shift_of_Ti_along_a_b_c_A": {"r²SCAN+rVV10": [0.0, 0.0, 0.0], "PBEsol": [0.0, 0.0, 0.0], "LDA": [0.0, 0.0, 0.0]}, "what_explains_them_in_r²SCAN+rVV10": {"by_element": {"Ti": {"mean_bond_A": 1.941, "shortest_bond_A": 1.891, "coordination": 5.9, "largest_shift_A": 0.08, "mean_PBEsol_born_charge_along_a_b_c_e": [6.36, 6.36, 5.51]}, "Al": {"mean_bond_A": 1.905, "shortest_bond_A": 1.88, "coordination": 6.0, "largest_shift_A": 0.03, "mean_PBEsol_born_charge_along_a_b_c_e": [3.97, 3.97, 3.48]}, "Mo": {"mean_bond_A": 1.904, "shortest_bond_A": 1.888, "coordination": 6.0, "largest_shift_A": 0.0, "mean_PBEsol_born_charge_along_a_b_c_e": [6.68, 6.68, 7.55]}, "O": {"largest_shift_A": 0.1, "mean_PBEsol_born_charge_along_a_b_c_e": [-3.04, -3.04, -2.69]}}, "framework's_bonds": {"ideal": 96, "lost": 0, "new": 0}, "valence_edge": {"over_the_mean_potential_at_the_oxygen_cores_eV": 122.46, "elements'_shares": {"O": 0.96}}, "conduction_edge": {"over_the_mean_potential_at_the_oxygen_cores_eV": 124.93, "elements'_shares": {"Ti": 0.92}}}, "changes": {"from": "anatase TiO₂, stress-free", "1000 over the mean static permittivity": {"r²SCAN+rVV10": 5.4, "PBEsol": 5.4, "LDA": 5.7, "methods_agree_on_the_sign": "yes"}, "the permittivity between fields of ±1 MV/cm along the most polarisable axis": {"r²SCAN+rVV10": -13.6, "PBEsol": -15.5, "LDA": -12.5, "methods_agree_on_the_sign": "yes"}, "the gap, in eV": {"r²SCAN+rVV10": -0.07, "PBEsol": -0.04, "LDA": -0.06, "HSE06": -0.08, "dielectric-dependent hybrid": 0.02, "methods_agree_on_the_sign": "too close to tell"}}, "r²SCAN+rVV10_structure": {"cell_A": [[7.519, 0.0, 0.0], [0.0, 7.519, 0.0], [0.0, 0.0, 9.499]], "fractional_positions": {"Ti": "0.0035 0.9965 0.0000; 0.0086 0.2500 0.2466; 0.2500 0.0027 0.7416; 0.0035 0.5035 0.0000; 0.2500 0.7500 0.5000; 0.9973 0.7500 0.2584; 0.2500 0.4973 0.7416; 0.4965 0.9965 0.0000; 0.4914 0.2500 0.2466; 0.7500 0.9914 0.7534; 0.4965 0.5035 0.0000; 0.5027 0.7500 0.2584; 0.7500 0.5086 0.7534", "Al": "0.2500 0.2500 0.5027; 0.7500 0.7500 0.4973", "Mo": "0.7500 0.2500 0.5000", "O": "0.9993 0.0005 0.2091; 0.2500 0.2500 0.7025; 0.9967 0.2500 0.4630; 0.2500 0.0007 0.9579; 0.2500 0.0041 0.5382; 0.0018 0.2500 0.0435; 0.2500 0.2500 0.3022; 0.9995 0.0007 0.7909; 0.9993 0.4995 0.2091; 0.2500 0.7500 0.7065; 0.9959 0.7500 0.4618; 0.2500 0.4993 0.9579; 0.2500 0.4959 0.5382; 0.9993 0.7500 0.0421; 0.2500 0.7500 0.2935; 0.9995 0.4993 0.7909; 0.5007 0.0005 0.2091; 0.7500 0.2500 0.7043; 0.5033 0.2500 0.4630; 0.7500 0.9982 0.9565; 0.7500 0.0033 0.5370; 0.4982 0.2500 0.0435; 0.7500 0.2500 0.2957; 0.5005 0.0007 0.7909; 0.5007 0.4995 0.2091; 0.7500 0.7500 0.6978; 0.5041 0.7500 0.4618; 0.7500 0.5018 0.9565; 0.7500 0.4967 0.5370; 0.5007 0.7500 0.0421; 0.7500 0.7500 0.2975; 0.5005 0.4993 0.7909"}}, "run_times": ["a search with the learned potential PET-MAD (48 atoms): 249 s on 16 vCPUs (AMD EPYC).", "a search with the learned potential PET-MAD (48 atoms): 387 s on 32 vCPUs (AMD EPYC).", "PBEsol relaxation in VASP, 6 runs (48 atoms): 275 to 1,250 s each on 32 vCPUs (AMD EPYC, Intel Xeon).", "PBEsol forces on displaced atoms in VASP, 2 runs (48 atoms): 1,406 to 2,315 s each on 32 vCPUs (AMD EPYC, Intel Xeon).", "r²SCAN+rVV10 relaxation in VASP (48 atoms): 1,179 s on 32 vCPUs (AMD EPYC).", "PBEsol permittivity and Born charges by perturbation theory in VASP, 2 runs (48 atoms): 1,712 to 1,794 s each on 32 vCPUs (AMD EPYC, Intel Xeon).", "r²SCAN+rVV10 forces on displaced atoms in VASP, 2 runs (48 atoms): 900 to 1,496 s each on 32 vCPUs (AMD EPYC).", "r²SCAN+rVV10 relaxation under constant forces in VASP (48 atoms): 1,284 s on 32 vCPUs (AMD EPYC).", "r²SCAN+rVV10 levels on a fine mesh in VASP (48 atoms): 1,550 s on 32 vCPUs (AMD EPYC).", "PBEsol relaxation under constant forces in VASP (48 atoms): 260 s on 32 vCPUs (AMD EPYC).", "PBEsol levels on a fine mesh in VASP, 2 runs (48 atoms): 1,022 to 1,120 s each on 32 vCPUs (AMD EPYC).", "LDA relaxation in VASP (48 atoms): 426 s on 32 vCPUs (AMD EPYC).", "LDA forces on displaced atoms in VASP (48 atoms): 533 s on 32 vCPUs (Intel Xeon).", "LDA permittivity and Born charges by perturbation theory in VASP (48 atoms): 1,441 s on 32 vCPUs (AMD EPYC).", "LDA relaxation under constant forces in VASP (48 atoms): 237 s on 32 vCPUs (AMD EPYC).", "LDA levels on a fine mesh in VASP (48 atoms): 987 s on 32 vCPUs (AMD EPYC).", "HSE06 single point in VASP (48 atoms): 1,162 s on 32 vCPUs (AMD EPYC).", "dielectric-dependent hybrid single point in VASP (48 atoms): 1,625 s on 32 vCPUs (AMD EPYC)."]}